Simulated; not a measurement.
{"formula": "MnCoPt2", "space_group": "P4/mmm", "property": "altermagnetism and spin splitting", "method": {"name": "r²SCAN", "program": "dft", "known_error": "Its classing of a given order agreed with a second analysis for all 137 antiferromagnets in our tests, so it is as sure as the calculated order and structure."}, "notes": ["The values leave out spin–orbit coupling.", "The remaining notes are on the crystal's structure and ground state.", "r²SCAN puts the magnetic metals Cr, Fe and Co too low in energy beside many of their compounds, so one that has been made can seem unstable, most of all where that element is among its competing phases.", "r²SCAN can give a metal moments that are too large, or that the real one lacks, and can choose the wrong order."], "caution": "The crystal's structure or ground state is in some doubt; see the notes after the results.", "structure": {"cell": {"a": 3.923, "c": 3.662}, "sites": [["Mn", "1a", 0, 0, 0], ["Co", "1c", 0.5, 0.5, 0], ["Pt", "2e", 0, 0.5, 0.5]], "relaxed_in": "r²SCAN", "starting_structure": "a calculated one from the Alexandria database"}, "values": {"is_altermagnet": false, "largest_spin_moment_within_a_sphere_μB": 3.94}, "ground_state": {"method": "r²SCAN", "program": "dft", "energy_above_hull_meV_per_atom": 36, "magnetic_order": "antiferromagnetic"}, "notes_on_the_results": {"notes": ["In the calculated order, spins are opposed in half of the Co–Mn pairs at 2.77 Å and in none of the Co–Co pairs at 3.66 Å. The real crystal's pattern can be another.", "It isn't an altermagnet, since a translation takes one spin's atoms to the other's, which makes the two spins' bands the same at every k-point. None of the orders that were searched is one.", "The remaining notes are on the crystal's structure and ground state.", "In its magnetic order, a distortion strains the crystal by up to 0.4%, which is averaged out in the structure that is given."]}}